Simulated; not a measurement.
{"formula": "Mg3ZnTe4", "space_group": "P-43m", "property": "self-trapping of a carrier as a small polaron", "of": {"carrier": "hole"}, "method": {"name": "r²SCAN+rVV10 supercell at one k-point, searched from several distortions in PBEsol, with the carrier's self-interaction avoided by taking its energy from an orbital of the distorted, neutral cell and its forces from a run with a twentieth of it, and corrected for the cell's size", "program": "VASP 6.6.1, with our DFT code for the permittivities, and pydefect 0.10.1 for the correction", "known_error": "In 34 cases in oxides and halides, of which only three were free holes, it agreed with measurement on whether a carrier traps itself."}, "notes": ["A starting distortion around a single atom was calculated for Te, and for no other element.", "The values leave out spin–orbit coupling.", "The remaining notes are on the crystal's structure and ground state.", "The gap in r²SCAN+rVV10 is typically 20 to 30% too narrow, by our tests.", "With spin–orbit coupling a gap in r²SCAN+rVV10 is usually too narrow, so it needn't be nearer the real one than the gap without."], "structure": {"cell": {"a": 6.351}, "sites": [["Mg", "3c", 0, 0.5, 0.5], ["Zn", "1a", 0, 0, 0], ["Te", "4e", 0.242, 0.242, 0.242]], "relaxed_in": "r²SCAN+rVV10", "starting_structure": "a calculated one from the Alexandria database"}, "values": {"trapping_energy_eV": 0.0}, "ground_state": {"method": "r²SCAN+rVV10", "program": "our DFT code", "energy_above_hull_meV_per_atom": 15, "magnetic_order": "none"}, "notes_on_the_results": {"notes": ["The supercell has 48 atoms, and its images lie 11.0 Å apart. In that cell, at one k-point, VASP relaxed three starting distortions with PBEsol, and then with r²SCAN+rVV10 the two lowest that stayed localised. In r²SCAN+rVV10, at that k-point, the undistorted cell's highest filled orbital is 90% on Te and 6% on Zn, counting only what lies within spheres about the atoms.", "No self-trapped hole was found. Held on a single Te (one with 3 Mg and 1 Zn neighbours), it costs 0.24 eV more than a free hole at the valence-band top, and is on the verge of spreading out. So the trapping energy is given as 0. A large polaron, wider than the cell, isn't ruled out."]}, "run_times": {"this_property": ["Our DFT code, r²SCAN single point, 2 runs (8 atoms): 4 s (32 k-points) and 30 s (256 k-points) on 4 vCPUs (Intel Xeon).", "Our DFT code, r²SCAN single point with band energies, 2 runs (8 atoms, 32 k-points): 7 s (bands at 4 k-points) and 11 s (bands at 19 k-points) on 4 vCPUs (Intel Xeon).", "Our DFT code, r²SCAN DFPT Γ-point phonons, permittivity and Born charges with their ground state (8 atoms, 54 k-points, 96-point k-mesh for the field's response in a reduced basis): 14 min on 4 vCPUs (Intel Xeon).", "pydefect, finite-size charge corrections, 5 runs: 2 to 4 s each on 4 vCPUs (Intel Xeon), summing to 17 s."]}}